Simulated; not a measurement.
{"material": "amorphous N₃₉Si₃₇H₂₄ at 2.802 g/cm³", "family": "covalent amorphous films", "design": {"base": "Si", "second": "N", "second_percent": 39, "third": "H", "third_percent": 24, "fourth": null, "fourth_percent": 0, "packing": 104}, "nominal_atomic_percent": {"H": 24.0, "N": 39.0, "Si": 37.0}, "method": "One cell of this glass, which learned potentials quenched from the melt and DFT then relaxed. One cell's values scatter about the glass's. Springs hindered gas molecules from forming while it was hot, and where there is Si they also hinder any O from bonding to C or H. The density is an input. So fast a quench leaves far more dangling bonds than a real film has, and the composition may really crystallise or unmix. VASP then calculated the cells in r²SCAN+rVV10 at one k-point, without spin. A cell counts as relaxed if no force is over 0.15 eV/Å. A learned potential proposes how the ions follow a strain or a field, and directions in which it slides are pinned. That can leave one cell's modulus a fifth too high. The moduli are Voigt's averages, an upper bound. Neighbours are counted within 0.4 Å of the sum of their covalent radii but not across four-membered rings, and their means are over the atoms other than hydrogen. The mean bond length averages each kind of bond's median, and leaves out bonds to hydrogen. The formation energy is from the elements' crystals and molecules, whose runs had their own cutoff and k-meshes, with no correction. The electrons' responses are plain r²SCAN's. The spectrum is of independent electrons on a finer mesh, with the empty bands raised by HSE06's shift. The index is at 633 nm, from ε∞ in a finite field, with that spectrum's dispersion. A defect's absorption can pull a cell's index below √ε∞.", "check_against_measurements": {"summary": "Against measurements on deposited films, at their measured densities, this method's mean error, and its root-mean-square error in a change, were: Young's modulus 15% high and 31% (9 cases, and 4 with no value); index 31% high and 76% (10 cases, and 7 with no value); dielectric constant κ 4% low and 23% (13 cases, and 1 with no value). Over amorphous materials of all sorts, they were 1% high and 2% for 50 bond lengths, and 1% high and 13% for 53 coordination numbers. The index did no better than predicting no change. No formation energy or thermal conductivity was compared.", "properties": {"Young's modulus": {"bar": "missed, with an error in a change of 31%, against a bar of 22% and 143% for predicting no change", "least_change_taken_as_resolved": "37%"}, "dielectric constant κ": {"bar": "missed, with an error in a change of 23%, against a bar of 15% and 40% for predicting no change", "least_change_taken_as_resolved": "27%"}, "mean bond length": {"bar": "missed, with an error in a change of 2.7% among films, against a bar of 2% and 22% for predicting no change", "least_change_taken_as_resolved": "4%"}, "mean coordination number": {"bar": "missed, with an error in a change of 13% (15% among films), against a bar of 10% and 69% for predicting no change", "least_change_taken_as_resolved": "17%"}}, "failed": {"refractive index": "an error in a change of 76%, against a bar of 3.5% and 18% for predicting no change"}}, "atoms_in_the_cell": {"H": 29, "N": 47, "Si": 44}, "density_g_per_cm3": 2.802, "youngs_modulus_gpa": 196.724, "mean_coordination": 3.527, "mean_bond_length_angstrom": 1.749, "formation_energy_ev_per_atom": -0.72, "pressure_gpa": 7.482, "static_dielectric_constant": 7.284, "refractive_index": 2.129, "bulk_modulus_gpa": 143.98, "shear_modulus_gpa": 77.312, "electronic_dielectric_constant": 4.308, "hse06_gap_between_levels_at_gamma_ev": 2.676, "failures": [], "structure_from_the_learned_potential": {"cubic_cell_side_angstrom": 10.446, "positions_angstrom": {"H": [[4.125, 0.875, 6.889], [1.415, 4.936, 1.313], [6.15, 1.593, 8.661], [7.601, 4.014, 9.491], [9.18, 0.481, 6.871], [3.059, 4.689, 9.916], [1.543, 4.608, 7.814], [10.312, 9.411, 8.484], [4.728, 0.375, 9.474], [6.943, 9.055, 9.304], [6.665, 9.984, 7.158], [8.459, 10.307, 8.793], [3.219, 4.078, 8.412], [9.959, 1.624, 8.849], [1.988, 0.667, 8.929], [0.996, 10.232, 0.379], [0.717, 5.284, 9.812], [1.102, 2.826, 7.433], [5.667, 1.216, 6.512], [0.731, 0.377, 6.923], [3.913, 3.791, 6.207], [4.748, 2.369, 7.914], [9.79, 3.853, 8.534], [6.577, 0.44, 0.256], [3.546, 2.185, 9.883], [1.545, 3.1, 9.275], [1.54, 1.542, 0.016], [9.233, 9.655, 5.155], [7.774, 3.091, 7.859]], "N": [[9.253, 1.29, 4.241], [2.153, 8.797, 2.117], [10.185, 9.09, 2.809], [9.442, 6.582, 1.98], [3.966, 6.984, 8.805], [2.094, 8.79, 7.711], [8.368, 5.417, 6.85], [5.316, 5.971, 5.219], [3.343, 6.547, 1.161], [5.71, 4.761, 8.027], [8.899, 6.213, 9.58], [6.273, 7.358, 7.528], [7.578, 10.009, 2.639], [2.71, 6.356, 6.373], [4.976, 9.58, 3.63], [6.994, 8.325, 5.02], [3.147, 0.894, 6.642], [9.482, 0.511, 0.737], [4.413, 0.831, 1.54], [5.856, 2.923, 0.495], [9.554, 7.177, 4.817], [7.986, 2.53, 2.265], [2.292, 10.014, 4.458], [1.009, 1.124, 2.512], [0.32, 4.812, 5.558], [10.167, 3.125, 0.593], [6.727, 7.354, 2.442], [3.4, 3.499, 1.673], [3.8, 1.902, 4.001], [0.648, 7.795, 10.227], [0.002, 3.73, 3.165], [7.898, 5.252, 4.086], [5.548, 4.061, 3.146], [6.315, 6.369, 10.204], [8.335, 8.462, 0.527], [1.206, 6.452, 3.271], [6.521, 3.589, 5.752], [8.628, 8.224, 7.308], [0.263, 6.789, 7.648], [6.351, 1.398, 3.983], [3.096, 9.14, 10.191], [7.8, 4.788, 1.436], [5.305, 8.637, 0.499], [1.264, 2.211, 5.025], [3.533, 7.379, 3.918], [2.885, 4.636, 4.13], [4.347, 8.478, 6.141]], "Si": [[2.598, 7.231, 2.559], [4.361, 3.729, 7.604], [7.118, 8.814, 7.906], [4.446, 10.09, 0.267], [1.284, 9.925, 3.043], [6.614, 3.501, 1.901], [6.54, 8.822, 3.426], [2.802, 4.92, 0.868], [3.323, 7.71, 7.318], [1.997, 0.074, 7.596], [8.927, 9.622, 1.66], [3.872, 3.49, 3.311], [6.712, 7.793, 0.745], [3.606, 6.019, 4.936], [4.219, 2.356, 0.717], [6.764, 1.736, 9.979], [7.91, 6.136, 2.602], [5.538, 6.335, 8.641], [9.555, 7.258, 0.343], [9.239, 3.653, 1.896], [8.862, 1.588, 5.946], [4.894, 0.786, 3.233], [10.25, 7.421, 3.252], [6.291, 4.738, 4.546], [9.035, 6.627, 7.898], [7.617, 5.269, 10.193], [5.779, 7.499, 5.913], [9.092, 5.588, 5.297], [0.302, 2.99, 6.229], [1.646, 8.984, 0.516], [8.869, 1.008, 9.635], [8.634, 8.426, 5.59], [7.129, 4.232, 7.201], [0.236, 2.067, 3.698], [0.698, 8.221, 8.489], [3.7, 8.926, 4.577], [6.599, 1.887, 5.602], [7.851, 1.146, 3.263], [0.36, 3.887, 9.614], [3.938, 7.666, 10.394], [0.424, 1.525, 0.935], [1.154, 4.852, 3.891], [2.64, 1.195, 5.054], [1.256, 5.672, 6.88]]}}, "structure_relaxed_by_dft": {"cubic_cell_side_angstrom": 10.446, "positions_angstrom": {"H": [[3.954, 1.262, 7.069], [1.402, 4.911, 1.402], [6.139, 1.618, 8.663], [7.614, 3.998, 9.453], [9.146, 0.503, 6.814], [2.978, 4.66, 9.912], [1.461, 4.815, 8.299], [10.312, 9.372, 8.43], [4.744, 0.341, 9.459], [6.967, 9.011, 9.32], [6.666, 9.978, 7.18], [8.436, 10.314, 8.855], [3.199, 4.234, 8.376], [10.013, 1.591, 8.851], [1.963, 0.672, 8.922], [0.973, 10.221, 0.343], [0.633, 5.251, 10.033], [2.058, 4.039, 6.521], [5.611, 1.185, 6.46], [0.692, 0.292, 6.891], [4.034, 3.753, 6.164], [4.673, 2.414, 7.993], [9.669, 3.875, 8.666], [6.636, 0.439, 0.244], [3.541, 2.176, 9.858], [1.527, 3.047, 9.269], [1.583, 1.508, 0.055], [9.246, 9.67, 5.168], [7.749, 3.05, 7.859]], "N": [[9.221, 1.278, 4.23], [2.124, 8.791, 2.107], [10.168, 9.064, 2.799], [9.432, 6.554, 1.947], [3.978, 6.98, 8.82], [2.101, 8.777, 7.711], [8.338, 5.398, 6.835], [5.316, 5.968, 5.192], [3.309, 6.53, 1.164], [5.719, 4.755, 8.025], [8.872, 6.219, 9.549], [6.268, 7.348, 7.522], [7.56, 9.988, 2.637], [2.744, 6.32, 6.429], [4.962, 9.566, 3.624], [6.984, 8.33, 5.022], [3.149, 0.84, 6.633], [9.489, 0.496, 0.751], [4.409, 0.826, 1.525], [5.851, 2.906, 0.478], [9.483, 7.156, 4.767], [7.978, 2.501, 2.229], [2.289, 10.003, 4.467], [0.987, 1.108, 2.561], [0.26, 4.826, 5.506], [10.199, 3.075, 0.598], [6.73, 7.345, 2.441], [3.394, 3.484, 1.664], [3.777, 1.891, 3.99], [0.629, 7.783, 10.189], [10.43, 3.717, 3.16], [7.878, 5.222, 4.073], [5.536, 4.038, 3.133], [6.312, 6.358, 10.211], [8.333, 8.447, 0.528], [1.183, 6.437, 3.262], [6.484, 3.567, 5.743], [8.623, 8.183, 7.296], [0.289, 6.713, 7.56], [6.333, 1.397, 3.961], [3.093, 9.123, 10.198], [7.798, 4.77, 1.424], [5.3, 8.626, 0.511], [1.245, 2.192, 5.078], [3.492, 7.37, 3.938], [2.874, 4.642, 4.116], [4.346, 8.453, 6.139]], "Si": [[2.568, 7.224, 2.569], [4.335, 3.782, 7.595], [7.13, 8.791, 7.907], [4.441, 10.072, 0.262], [1.261, 9.909, 3.065], [6.611, 3.482, 1.895], [6.53, 8.813, 3.426], [2.758, 4.902, 0.881], [3.317, 7.688, 7.32], [1.963, 0.06, 7.59], [8.917, 9.608, 1.661], [3.85, 3.485, 3.311], [6.714, 7.788, 0.741], [3.587, 6.011, 4.967], [4.209, 2.353, 0.699], [6.78, 1.744, 9.972], [7.909, 6.117, 2.607], [5.54, 6.327, 8.642], [9.55, 7.236, 0.316], [9.251, 3.619, 1.88], [8.874, 1.679, 5.942], [4.876, 0.777, 3.227], [10.226, 7.395, 3.238], [6.28, 4.72, 4.535], [9.074, 6.579, 7.857], [7.612, 5.252, 10.174], [5.777, 7.487, 5.908], [9.097, 5.536, 5.286], [0.47, 2.983, 6.487], [1.624, 8.966, 0.49], [8.902, 1.026, 9.651], [8.641, 8.421, 5.578], [7.133, 4.201, 7.181], [0.21, 2.077, 3.765], [0.684, 8.15, 8.404], [3.69, 8.915, 4.591], [6.593, 1.854, 5.6], [7.838, 1.135, 3.254], [0.361, 3.883, 9.59], [3.934, 7.642, 10.408], [0.45, 1.503, 0.972], [1.116, 4.838, 3.928], [2.622, 1.194, 5.063], [1.361, 5.391, 6.927]]}}, "run_times": ["melt and quenches on learned NEPs in LAMMPS, and an anneal on PET-MAD-S 1.6, 6 runs (120 to 121 atoms): 3,690 to 3,866 s each on 4 vCPUs (Intel Xeon).", "r²SCAN+rVV10 relaxation in VASP, 5 runs (120 to 121 atoms): 420 to 1,811 s each on 16 vCPUs (AMD EPYC).", "r²SCAN response to a field in VASP, 4 runs (120 to 121 atoms): 717 to 1,228 s each on 16 vCPUs (AMD EPYC).", "r²SCAN+rVV10 force constants in VASP, 4 runs (120 to 121 atoms): 437 to 1,048 s each on 16 vCPUs (AMD EPYC, Intel Xeon).", "r²SCAN+rVV10 elastic constants in VASP, 5 runs (120 to 121 atoms): 837 to 1,407 s each on 16 vCPUs (AMD EPYC).", "HSE06 levels in VASP, 4 runs (120 to 121 atoms): 96 to 129 s each on 16 vCPUs (AMD EPYC, Intel Xeon).", "r²SCAN optical spectrum in VASP, 4 runs (120 to 121 atoms): 371 to 505 s each on 16 vCPUs (AMD EPYC, Intel Xeon)."]}